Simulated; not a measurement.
{"formula": "DyTaO4", "space_group": "P2/c", "property": "orbital make-up of the electronic states", "method": {"name": "r²SCAN, with Löwdin's projections of the states", "program": "our DFT code", "known_error": "In our tests on 61 crystals, our DFT code and VASP agreed within 0.05 eV on a centre and 1 point on a share nine times in ten, but another choice of orbitals often changes a share by 10 to 60% of itself, and typically moves a centre by 0.1 eV, or by 0.3 for an early metal's d and 0.7 for a metal's p."}, "notes": ["Our DFT code projects the states on free atoms' orbitals, made orthogonal by Löwdin's method, and our own script averages over energy, so counts and shares are approximate.", "A shell's centre is the mean energy of the middle 80% of its filled states, over all its element's atoms, and its marks are the means around their 10% and 90% points. Its count includes its share of the bonds, so a formally empty shell has one too.", "What a shell has below the lowest energy that is counted, as in the 2s bands of N, O and F, is left out, so its count can be short.", "Energies are from the valence-band top, and states are counted down to −12 eV. A shell may have gaps between its marks, so its centre is a mean and needn't be a level. Weight in a distant band can pull a mark far out, and the centre too.", "The shares of the highest filled and the lowest empty state are means over any states that are degenerate with them. Those within 0.3 eV can differ, since a flatter band nearby can outweigh that state.", "The rest of the states lies in shells that aren't named, such as most elements' outer s, or in no orbital, as between the atoms. Most metals' empty p shells aren't projected on, so their neighbours' counts and shares take in part of that weight.", "The d shell of Dy is wide enough to take in part of the neighbours' states, so its weight in the filled states can be too high.", "These states are calculated without spin–orbit coupling, which would split Ta 5d.", "The remaining notes are on the crystal's structure and ground state.", "Dy is calculated as trivalent, with its 4f electrons held in the core, so their moment and levels are left out. Its PAW file is pslibrary's, regenerated with an added f projector that was set by agreement with VASP.", "The gap in r²SCAN is usually too narrow, but the 4f levels that are left out, above all Pr's and Tb's, can really lie inside a wide gap, and make the real one narrower still.", "The ground state's values with spin–orbit coupling are our DFT code's without it, plus the changes that VASP finds in r²SCAN, since our DFT code can't add it with our PAW files that hold 4f electrons in the core."], "values": {"filled_shells": {"Dy 5d": {"electrons_per_atom": 1.1, "centre_eV": -2.86, "lower_mark_eV": -4.5, "upper_mark_eV": -0.9}, "Ta 5d": {"electrons_per_atom": 2.3, "centre_eV": -3.51, "lower_mark_eV": -4.6, "upper_mark_eV": -1.6}, "O 2p": {"electrons_per_atom": 4.9, "centre_eV": -2.16, "lower_mark_eV": -4.3, "upper_mark_eV": -0.5}}, "shares_within_0.3_eV_of_the_valence_band_top_percent": {"O 2p": 96, "Dy 5d": 1, "Ta 5d": 1, "the rest": 2}, "shares_within_0.3_eV_of_the_conduction_band_bottom_percent": {"Ta 5d": 73, "O 2p": 13, "Dy 5d": 11, "the rest": 4}, "shares_of_the_highest_filled_state_percent": {"O 2p": 97, "Dy 5d": 1, "the rest": 2}, "shares_of_the_lowest_empty_state_percent": {"Ta 5d": 73, "Dy 5d": 15, "O 2p": 9, "the rest": 3}}, "structure": {"cell": {"a": 5.111, "b": 5.439, "c": 5.303, "beta": 96.5}, "sites": [["Dy", "2e", 0, 0.2351, 0.25], ["Ta", "2f", 0.5, 0.6958, 0.25], ["O", "4g", 0.2512, 0.0822, 0.599], ["O", "4g", 0.2673, 0.438, 0.9904]], "relaxed_in": "r²SCAN", "starting_structure": "a calculated one from the Materials Project"}, "ground_state": {"method": "r²SCAN", "program": "our DFT code", "energy_above_hull_meV_per_atom": 0, "magnetic_order_without_4f_moments": "none"}, "run_times": {"this_property": ["Our DFT code, r²SCAN single point with density of states (12 atoms, 5×5×5 k-mesh, 1,210-point k-mesh for the density of states): 20 s on 16 vCPUs (AMD EPYC)."]}}